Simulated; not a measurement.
{"film": "amorphous In–Ga–Zn oxide (In:Ga:Zn = 5:1:3)", "defect": "one added H", "method": "Plane-wave PAW DFT in VASP 6.6.1, with the potentials In_d, Ga_d_GW, Zn, O and H, at 450 eV, in a periodic amorphous cell of about 72 metal atoms, made self-consistent at the one k-point (¼, ¼, ¼). Each run begins with a rough one in PBEsol, which in a charged cell gives a BRMIX warning, as it starts from neutral atoms. Every run is a single point at a structure that r²SCAN relaxed in our DFT code, in a cell that a learned potential had quenched. A defect's structure is a minimum from a search about one site. It needn't be the lowest there, nor its charge the stable one. The cell has one defect for about 100 O, and a uniform background cancels any charge. Its O are matched to the perfect film's by the least movement, which also names any vacant site, and a distance from the defect is from the nearest of that site and its H. The O K edge is the absorption of X-rays by one O's 1s electron, in the dipole approximation, as the mean of three polarisations. The cell is made self-consistent, without spin, with a whole 1s electron or half of one taken from that O and from the cell, in the meta-GGA r²SCAN or LAK. With that density held, the empty levels are found at four special k-points. A line's energy is its level, plus the cost in total energy of the whole hole in the same functional, plus one constant for each method, which puts crystalline ZnO's highest peak at 537.6 eV, the median of seven published spectra, which span 1.1 eV. Lines are Gaussians, 1 eV wide at half height, and there are no vibrations or excitations of a second electron. Everything is for 528 to 548 eV. The edge is where the cross-section first reaches 0.25 Mb, the mean energy is weighted by it, and a peak is a maximum that stands out by 3% of the highest. An initial-state shift is the depth of r²SCAN's 1s level with no hole, less the mean in the perfect cell. For that, the levels of the half of the atoms that lie furthest from the defect are aligned with the perfect cell's. The O is the hydroxyl's, or at a vacancy the one within 4 Å whose level the vacancy changes most, up or down. It's compared with the O at the same site of the perfect film. A film's spectrum would be the mean over all its O. The initial-state shifts aren't corrected for the charged defect's periodic images or background. In, Ga and Zn count as bonded to O within 2.65, 2.35 and 2.5 Å, and to H within 2.45, 2.2 and 2.25, and H to O within 1.3.", "film's_making": "The film is modelled by 6 cubic, periodic and stoichiometric cells of 168 atoms, with no surface and no hydrogen of their own. A learned potential cooled each from a melt, at 10 K/ps from 1,900 to 700 K, at no pressure. 2 more of this film's cells were dropped for beginning to crystallise. r²SCAN relaxed the cells to zero pressure, though a cube keeps a shear stress of about 1 GPa, and aged them: it put a vacancy (neutral, and +2) or a proton at each O, or a hydride beside each metal atom, relaxed, undid that and relaxed again, and kept any form that was over 0.04 eV lower with no O–O or metal–metal bond. A wider search can still find lower ones. A sputtered or ALD film isn't made so, and its structure may differ.", "known_errors": "At three sites in r²SCAN with a whole hole, a 3×3×3 mesh in place of the four k-points changed the cross-section by 1% on average, and moved the edge and peaks by at most 0.1 eV, though a faint peak can come or go. No larger cell was tried, and no second code has repeated a spectrum.", "lab_check": "Six measured peaks of crystalline β-Ga₂O₃, In₂O₃ and Mg(OH)₂ were compared with our nearest ones. On the scale that we had fixed beforehand, from the highest peaks of ZnO and MgO, r²SCAN's with a whole hole were 1.0 eV off on average, or 30% of the peaks' spacing, which misses our bar of 15%. That matched different peaks of MgO, so after seeing the spectra we set the scale here on ZnO alone. On it the miss is 0.5 eV (15%) with a whole hole in either functional, which is no fresh test. Half a hole does as well on the oxides, but gives no separate first peak in the hydroxide. The heights weren't checked, and we found no measured spectrum of a film like these or of a defect.", "series": "O K edges: added H atoms in amorphous In–Ga–Zn oxide (In:Ga:Zn = 5:1:3)", "cell": {"name": "cell 6, site 143", "atoms_with_no_defect": "In40 Ga8 Zn24 O96", "side_Å": 12.89, "film's_density_g/cm³": 6.31}, "charge": "+1", "hydrogen_is": "a hydroxyl", "atoms_within_4_Å_of_the_defect_or_described_below,_by_their_numbers_in_this_cell,_xyz_in_Å": "H 168: 0.00 0.00 0.00; O 125: 0.30 -1.00 -0.08; O 83: -0.46 1.38 0.16; O 133: 2.32 0.65 0.69; In 19: -1.31 -1.96 -1.05; In 34: 1.46 -1.17 1.85; In 27: 2.35 -0.37 -1.24; In 14: -1.49 1.10 2.03; In 39: -2.06 1.48 -1.25; In 0: 1.18 2.52 0.91; O 113: -0.34 -0.56 2.96; O 143: -1.92 -0.29 -2.33; O 148: 1.10 -1.09 -2.80; O 163: -3.11 0.82 0.49; O 128: -2.22 -2.14 1.71; O 160: 0.39 2.09 2.85; O 98: 2.77 -2.25 0.50; O 123: 2.52 1.60 -2.19; Ga 47: -3.47 -0.94 1.00; O 94: -0.53 -3.85 -0.16; O 90: -3.41 -1.87 -0.65; O 91: 1.19 3.74 -0.77", "O": "atom 125", "is": "a hydroxyl's O", "neighbours_(and_how_many_O_each_metal_has)": "In at 2.12 Å (5 O), In at 2.25 Å (6 O), In at 2.44 Å (6 O); H at 1.042 Å", "from_the_defect_Å": 1.04, "in_the_perfect_film": "In at 2.07 Å (5 O), In at 2.18 Å (6 O), In at 2.23 Å (5 O), In at 2.47 Å (6 O)", "moved_from_there_Å": 0.62, "initial-state_shift_in_r²SCAN_eV": 0.64, "of_which_the_change_from_the_perfect_film_eV": 0.78, "absorption_in_the_perfect_film": {"cross-section_in_Mb_at_every_0.5_eV_from_528_eV": {"r²SCAN, whole hole": "0.00 0.00 0.00 0.00 0.02 0.09 0.25 0.57 0.85 0.91 0.87 0.68 0.52 0.50 0.51 0.51 0.57 0.69 0.68 0.61 0.56 0.56 0.63 0.71 0.69 0.59 0.51 0.43 0.36 0.32 0.30 0.32 0.36 0.35 0.35 0.36 0.36 0.38 0.38 0.37 0.35", "r²SCAN, half a hole": "0.00 0.00 0.00 0.02 0.06 0.14 0.33 0.65 0.93 1.04 0.97 0.77 0.64 0.59 0.57 0.59 0.75 0.80 0.74 0.68 0.64 0.70 0.82 0.89 0.82 0.73 0.63 0.51 0.43 0.39 0.39 0.41 0.39 0.37 0.39 0.41 0.43 0.44 0.43 0.39 0.38", "LAK, whole hole": "0.00 0.00 0.00 0.01 0.03 0.11 0.28 0.60 0.83 0.87 0.83 0.65 0.52 0.51 0.52 0.51 0.57 0.67 0.64 0.57 0.53 0.52 0.59 0.68 0.67 0.58 0.50 0.42 0.35 0.32 0.31 0.33 0.36 0.34 0.34 0.35 0.35 0.37 0.38 0.37 0.35"}, "peaks_in_eV_(and_Mb)": {"r²SCAN, whole hole": "532.5 (0.91), 536.7 (0.70), 539.6 (0.72), 546.9 (0.38)", "r²SCAN, half a hole": "532.6 (1.04), 536.4 (0.81), 539.5 (0.89), 543.5 (0.41), 546.6 (0.44)", "LAK, whole hole": "532.5 (0.87), 536.6 (0.67), 539.7 (0.69)"}, "edge_eV": {"r²SCAN, whole hole": 531.0, "r²SCAN, half a hole": 530.84, "LAK, whole hole": 530.93}, "mean_energy_eV": {"r²SCAN, whole hole": 538.27, "r²SCAN, half a hole": 538.25, "LAK, whole hole": 538.25}}, "absorption_with_the_defect": {"cross-section_in_Mb_at_every_0.5_eV_from_528_eV": {"r²SCAN, whole hole": "0.00 0.00 0.00 0.00 0.00 0.00 0.01 0.03 0.11 0.31 0.64 0.79 0.74 0.56 0.41 0.40 0.45 0.51 0.59 0.75 0.78 0.72 0.78 0.87 1.12 1.35 1.22 0.95 0.72 0.58 0.51 0.45 0.38 0.36 0.39 0.41 0.41 0.41 0.39 0.36 0.35", "r²SCAN, half a hole": "0.00 0.00 0.00 0.00 0.00 0.01 0.02 0.06 0.16 0.37 0.66 0.85 0.80 0.60 0.49 0.46 0.48 0.51 0.62 0.72 0.67 0.61 0.56 0.56 0.69 0.92 1.22 1.53 1.46 1.18 0.92 0.69 0.54 0.51 0.52 0.51 0.51 0.49 0.46 0.44 0.43", "LAK, whole hole": "0.00 0.00 0.00 0.00 0.00 0.00 0.01 0.03 0.09 0.27 0.58 0.77 0.74 0.59 0.44 0.41 0.45 0.50 0.57 0.72 0.78 0.72 0.77 0.87 1.07 1.28 1.17 0.91 0.72 0.59 0.51 0.46 0.40 0.36 0.38 0.40 0.41 0.41 0.39 0.36 0.34"}, "peaks_in_eV_(and_Mb)": {"r²SCAN, whole hole": "533.5 (0.79), 537.8 (0.79), 540.5 (1.35), 545.6 (0.41)", "r²SCAN, half a hole": "533.6 (0.87), 537.5 (0.72), 541.6 (1.56)", "LAK, whole hole": "533.6 (0.77), 537.9 (0.78), 540.6 (1.29), 546.0 (0.41)"}, "edge_eV": {"r²SCAN, whole hole": 532.39, "r²SCAN, half a hole": 532.26, "LAK, whole hole": 532.47}, "mean_energy_eV": {"r²SCAN, whole hole": 539.65, "r²SCAN, half a hole": 540.07, "LAK, whole hole": 539.68}}, "change_from_the_perfect_film_eV": {"edge": {"r²SCAN, whole hole": 1.39, "r²SCAN, half a hole": 1.42, "LAK, whole hole": 1.54}, "mean energy": {"r²SCAN, whole hole": 1.38, "r²SCAN, half a hole": 1.82, "LAK, whole hole": 1.43}}, "run_times": ["r²SCAN ground state, with core levels and field gradients, in VASP, 2 runs (168 to 169 atoms): 594 to 766 s each on 16 vCPUs (AMD EPYC, Intel Xeon).", "r²SCAN single point with a core hole, and its absorption at that density, in VASP, 2 runs (168 to 169 atoms): 2,054 to 2,927 s each on 16 vCPUs (AMD EPYC, Intel Xeon).", "r²SCAN single point with half a core hole, and its absorption at that density, in VASP, 2 runs (168 to 169 atoms): 2,120 to 2,379 s each on 16 vCPUs (Intel Xeon).", "LAK single point with a core hole, and its absorption at that density, in VASP, 2 runs (168 to 169 atoms): 2,315 to 3,677 s each on 16 vCPUs (AMD EPYC, Intel Xeon).", "LAK ground state, with core levels and field gradients, in VASP, 2 runs (168 to 169 atoms): 922 to 1,006 s each on 16 vCPUs (AMD EPYC)."]}